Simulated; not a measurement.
{"formula": "Mg", "space_group": "P6_3/mmc", "property": "relaxed structure and ground state", "method": {"name": "OFR2", "program": "VASP 6.6.1", "in_general": "The crystal is relaxed with density functional theory in VASP, a plane-wave PAW code, using OFR2, a meta-GGA functional that takes the density's Laplacian in place of the orbitals' kinetic energy, with spin. DFT starts from a learned potential's guess (PET-MAD or PET-OMat) where that lies near the starting structure, and from the starting structure too where the guess goes far. A few collinear magnetic orders are tried wherever a moment survives, and the relaxation keeps the starting symmetry unless such an order lowers it. All this is at 0 K, for perfectly ordered crystals, without zero-point energy, spin–orbit coupling, a Hubbard U or long-range dispersion forces. VASP gives the energies, forces and stresses, and our own optimiser moves the atoms and the cell, with the stress corrected for the finite cutoff. In our tests 14 of 17 magnets with up to four atoms gave a result, for 4 to 38 core-hours each, and most larger ones hadn't after three hours on 16 CPUs. Its stress missed its energy's slope by enough to move the volumes of elemental H, Mn and Fe by 4 to 5%, and its forces on Zr were noisy by up to 0.08 eV/Å. Two elements that it doesn't take here converged in it to energies that seem too low by over 0.1 eV per atom, and a compound could do the same."}, "values": {"volume_Å3_per_atom": 22.01, "density_g_per_cm3": 1.83, "formation_energy_eV_per_atom": 0.0, "band_gap_eV": 0.0, "magnetic_order": "none"}, "structure": {"cell": {"a": 3.142, "c": 5.15}, "sites": [["Mg", "2c", "1/3", "2/3", 0.25]], "relaxed_in": "OFR2", "starting_structure": "a measured one from the Crystallography Open Database", "before_relaxation": {"space_group": "P6_3/mmc", "cell": {"a": 3.209, "c": 5.21}, "sites": [["Mg", "2c", "1/3", "2/3", 0.25]]}}, "measured": ["Measured at 298 K: a = 3.209 Å and c = 5.210 Å (Straumanis, Journal of Applied Physics, 1949; COD 9012001). The relaxed volume is 5.2% smaller."], "notes_on_the_results": {"notes": ["Relaxed Mg: space group P6_3/mmc, 2 atoms in the primitive cell, 22.01 Å³ per atom, 1.83 g/cm³", "Neighbours: Mg has 12 Mg (6 at 3.14 and 6 at 3.15 Å) [anticuboctahedron].", "Formation energy: 0.000 eV per atom, from hcp Mg (space group P6_3/mmc).", "Magnetism: no moments survive from a start with parallel spins.", "Band gap (OFR2): none, so it is a metal. The density of states at the Fermi level, averaged over about 0.1 eV, is 0.37 per eV per atom."]}, "run_times": {"this_calculation": ["VASP, OFR2 single point (2 atoms, 144 k-points, spin-polarised, light settings): 29 s on 4 vCPUs (AMD EPYC).", "The learned potential PET-OMat, finite-difference Hessian to precondition DFT's relaxation, 2 runs (2 atoms): 8 to 9 s each on 4 vCPUs.", "VASP, OFR2 relaxation (2 atoms, 1,352 k-points, 4 steps): 3.0 min on 4 vCPUs (AMD EPYC).", "VASP, OFR2 relaxation (2 atoms, 3,179 k-points, 4 steps): 1.9 min on 16 vCPUs (AMD EPYC).", "VASP, OFR2 single point with band energies (2 atoms, 1,176 k-points, bands at 218 k-points): 41 s on 4 vCPUs (Intel Xeon).", "Together these used 48 vCPU-minutes."]}}